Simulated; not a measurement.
{"material": "amorphous Nb₄₀Hf₃₀La₂₀Ti₁₀ oxide", "nominal_atomic_percent": {"Hf": 9.68, "La": 6.45, "Nb": 12.9, "O": 67.74, "Ti": 3.23}, "how_its_cells_were_made": "The learned potential PET-MAD-S 1.6 cooled 6 melts of about 101 atoms (starting temperature 4000 to 4500 K) at 88 to 98 K/ps, with its pressure corrected to DFT's, to 45% of their starting temperature, and then to 300 K in a few ps. VASP, in r²SCAN+rVV10 without spin, then relaxed each glass's atoms and volume at 0 K. Springs kept the hot anions from pairing. So fast a quench leaves more disorder than a real glass has, and the composition may really crystallise or unmix.", "cell": "Number 3 of 6. One cell's values scatter about the glass's.", "atoms_in_the_cell": {"Hf": 9, "La": 5, "Nb": 13, "O": 66, "Ti": 4}, "structure": {"method": "A learned potential's quench, last relaxed in r²SCAN+rVV10 by our DFT code.", "cubic_cell_side_angstrom": 10.985, "positions_angstrom": {"Hf": [[2.21, 5.38, 0.38], [5.58, 1.19, 2.5], [8.8, 2.15, 2.31], [7.19, 8.26, 6.74], [2.42, 8.27, 3.48], [10.98, 10.87, 3.24], [1.13, 3.67, 8.11], [4.16, 2.2, 6.0], [6.4, 5.33, 5.69]], "La": [[2.17, 2.45, 2.98], [9.66, 9.54, 9.09], [5.44, 10.33, 8.97], [9.68, 4.19, 5.12], [6.47, 6.44, 9.79]], "Nb": [[3.87, 8.07, 0.46], [2.54, 10.94, 0.65], [7.74, 2.02, 7.22], [7.78, 1.63, 10.25], [5.02, 4.88, 1.98], [10.87, 7.4, 1.52], [5.84, 8.42, 3.65], [1.82, 5.1, 5.06], [2.35, 7.22, 8.27], [9.83, 4.48, 10.15], [4.13, 4.51, 8.33], [10.47, 0.71, 6.05], [8.04, 10.82, 4.19]], "O": [[9.15, 2.97, 0.32], [0.77, 4.43, 3.68], [6.25, 10.29, 3.12], [4.3, 6.4, 8.49], [3.21, 8.7, 7.66], [0.16, 5.27, 0.34], [7.23, 8.73, 8.7], [10.34, 8.18, 0.01], [1.67, 8.93, 5.3], [5.99, 1.28, 10.03], [8.99, 10.6, 2.6], [3.03, 2.88, 7.66], [4.21, 0.63, 1.19], [0.34, 8.78, 2.79], [4.34, 1.61, 4.05], [7.87, 0.51, 8.58], [8.61, 5.76, 10.22], [10.08, 10.03, 4.94], [5.46, 4.18, 9.45], [9.63, 1.49, 4.14], [9.78, 2.31, 6.87], [5.9, 1.68, 6.92], [4.0, 9.29, 4.28], [9.48, 6.47, 2.29], [0.94, 0.98, 4.85], [10.63, 4.98, 8.54], [1.85, 0.1, 2.52], [4.45, 7.63, 2.4], [3.42, 0.39, 6.5], [0.14, 2.64, 9.55], [0.65, 7.9, 7.8], [8.08, 3.04, 8.9], [2.43, 4.54, 9.53], [8.32, 0.46, 6.09], [7.47, 9.11, 4.85], [7.56, 3.66, 6.13], [9.34, 0.46, 10.59], [5.54, 8.45, 10.84], [4.23, 6.06, 0.36], [5.78, 7.32, 5.23], [3.03, 3.67, 4.92], [2.23, 5.63, 7.16], [4.94, 4.22, 6.58], [5.71, 5.11, 3.69], [0.71, 3.84, 6.21], [5.31, 3.12, 1.83], [9.23, 8.4, 6.86], [1.74, 6.85, 1.78], [2.34, 7.26, 10.2], [5.45, 9.55, 6.7], [7.08, 7.55, 2.66], [6.69, 5.42, 1.22], [7.29, 1.41, 1.2], [8.07, 5.9, 4.63], [10.96, 10.73, 7.51], [2.8, 6.54, 4.37], [3.43, 9.77, 10.32], [2.76, 9.16, 1.57], [0.81, 10.74, 10.62], [8.58, 4.01, 2.91], [0.1, 6.57, 5.39], [6.96, 6.34, 7.33], [3.05, 4.39, 1.85], [7.22, 1.55, 3.74], [10.74, 1.54, 1.88], [1.9, 1.83, 0.51]], "Ti": [[3.67, 9.68, 6.09], [7.85, 5.78, 2.78], [0.07, 1.39, 10.95], [10.94, 8.21, 6.05]]}}, "density": {"method": "The volume that VASP's r²SCAN+rVV10 gave after the learned potential's quench.", "known_error": "It was 4% from the measured density (root mean square) in 45 oxide glasses and dense films.", "g_per_cm3": 5.96}, "thermal_conductivity": {"method": "Calculated by the harmonic theory of Allen and Feldman, in r²SCAN+rVV10 without spin, by our plane-wave PAW DFT code. That relaxed the cell's atoms again at its volume, to 0.003 eV/Å, and found its force constants by perturbation theory, at 500 eV and Γ. They were interpolated to 4×4×4 wavevectors, with the long-ranged forces of the Born charges. A mode's diffusivity sums its couplings to the others by the heat flux, and we gave that sum's delta function a Gaussian's standard deviation of 1.1 meV, which is four spacings of the lower half of the modes. The modes have Bose–Einstein statistics, and the structure is frozen at every temperature. Anharmonicity, the long free paths of sound waves, any electrons' heat and a film's interfaces are left out.", "known_error": "It usually reads low, and it failed its check on films. For about 55 bulk oxide glasses at room temperature, it gave a median 0.8 of the measured value, and 0.65 to 1.1 for eight in ten. About a quarter of those were measured as diffusivities, which we multiplied by our own heat capacities. For 19 oxide and nitride films the median was 0.8 too, but that range was 0.5 to 1.6, and it predicted the changes between one laboratory's films no better than assuming none. In–Zn and In–Ga–Zn oxides read 0.45 to 0.75, and no oxide of Hf or Zr could be checked. Other temperatures are nearly unchecked, and the cold values can be much lower still, as Si₃N₄'s was at 100 K.", "cautions": ["Some of these results are doubtful; see the notes after them."], "at_300_k_w_per_m_k": 0.752, "along_x_y_and_z_at_300_k_w_per_m_k": [0.785, 0.725, 0.746], "by_temperature_w_per_m_k": {"100 K": 0.381, "150 K": 0.517, "200 K": 0.62, "250 K": 0.696, "300 K": 0.752, "400 K": 0.824, "500 K": 0.865, "600 K": 0.89}, "notes_on_the_results": {"cautions": ["In this cell, some interpolated modes away from Γ are imaginary, and are left out."]}}, "dielectric_response": {"method": "Perturbation theory in r²SCAN+rVV10 by our DFT code, on a shifted 2×2×2 mesh, with the ions' part from the harmonic modes at Γ. One soft mode can dominate that part in a cell.", "known_error": "These weren't themselves checked against measurements. In 356 oxide cells both constants were a median 2% above those of a method in VASP, whose static constant erred by about 25% against measured oxides. That one was 1.6 to 1.8 times too high for five of nine films with much La or Zr, and only 0.4 to 0.6 of the four highest measured constants, those of Nb₂O₅, SrTa₂O₆, LaLuO₃ and a bismuth borate.", "electronic_dielectric_constant": 4.45, "static_dielectric_constant": 22.9, "mean_born_charges_e": {"Hf": 5.27, "La": 4.43, "Nb": 5.58, "O": -2.46, "Ti": 4.98}}, "run_times": ["r²SCAN+rVV10 relaxation, perturbation theory with a field and Allen–Feldman sums in our DFT code (97 atoms): 1,058 s on 16 vCPUs (Intel Xeon)."]}